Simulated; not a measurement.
{"formula": "BaCaGe2", "space_group": "Pnma", "property": "Bader charges", "method": {"name": "r²SCAN, with Bader's analysis of the density", "program": "our DFT code", "known_error": "In our tests on over 100 crystals, our DFT code's and VASP's mean charges of an element differed by 0.01 e in the median, and by about 0.3 e at most, in perchlorates, where our DFT code's match a calculation with all the electrons."}, "notes": ["Sites are numbered by element in the order of the structure's list, and are given only where an element's atoms differ by 0.05 e or more.", "A Bader charge is not an oxidation state: in a salt it's usually smaller, and in an alloy it also counts how the atoms share the space.", "Our own script averages the atoms' charges, and gives any maximum of the density on a bond between two like atoms of a non-metal or metalloid to those atoms.", "Electrons between the atoms, as in an electride, count as an atom's unless the density has a maximum there."], "values": {"mean_charges_e": {"Ba": 1.18, "Ca": 1.29, "Ge": -1.23}, "charges_of_unlike_sites_e": {"Ge1": -1.15, "Ge2": -1.32}, "mean_basin_volumes_Å3": {"Ba": 30.3, "Ca": 16.3, "Ge": 35.1}}, "structure": {"cell": {"a": 9.179, "b": 4.185, "c": 12.158}, "sites": [["Ba", "4c", 0.1173, 0.25, 0.1277], ["Ca", "4c", 0.0072, 0.25, 0.6211], ["Ge", "4c", 0.1837, 0.25, 0.8242], ["Ge", "4c", 0.2229, 0.25, 0.4289]], "relaxed_in": "r²SCAN", "starting_structure": "a calculated one from the Alexandria database"}, "ground_state": {"method": "r²SCAN", "program": "our DFT code", "energy_above_hull_meV_per_atom": 46, "magnetic_order": "none"}, "run_times": {"this_property": ["Our DFT code, r²SCAN single point with Bader charges (16 atoms, 192 k-points): 20 s on 16 vCPUs (Intel Xeon)."]}}